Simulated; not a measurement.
{"material": "P6₃/mmc Ho(0001) on Fd-3m LaRh₂(111)", "family": "joints between two conductors", "design": {"substrate": "LaRh2", "film": "Ho", "fit": 1}, "method": "One abrupt interface between two stoichiometric slabs in vacuum, at 0 K, with the film strained to the substrate. Indices are on the axes of each space group's standard setting. Each crystal was relaxed beforehand in r²SCAN+rVV10 in VASP. The learned potential PET-MAD ranked its faces and endings, and with D3 chose the arrangement, and but for magnetic metals and some other magnets set the film's thinning and inner displacements and each slab's far face, which DFT holds as they are. r²SCAN+rVV10 in our DFT code (PAW, 480 eV, dipole correction) relaxed up to 6 Å on each side of the interface, and the same atoms of each slab alone, for up to three pairs of endings. The values are those of the pair with the highest work of separation less the cost of its two cuts, which is the potential's less what the bare slabs gain in DFT.", "check_against_measurements": {"summary": "The works were compared with published values for 30 pairs. The 6 pairs of solid elements, whose values rest on estimated surface energies, were 0.27 J/m² off (root mean square), but the 24 of a metal on a carbide, nitride or boride, mostly measured as liquid drops and then raised by 28% (the median by which the solid metals' calculated surface energies exceed their liquids' measured surface tensions), were 1.3 J/m² too high on average, and their differences hardly beat predicting none (1.15 against 1.26 J/m²). The work functions of 41 faces, nearly all of elements, were 0.31 eV off, and 0.11 eV too low on average. Works between other compounds, and the distance, are unchecked. About a fifth of the library was added after this comparison: most of its magnets, ordered alloys and semimetals, every crystal of over 24 atoms, and those with Pr, Nd or a noble gas.", "properties": {"work of separation": {"bar": "missed, with an error in a change of 1.18 J/m², against a bar of 0.45 and 1.44 for predicting no change", "least_change_taken_as_resolved": "1.45 J/m²"}, "contact potential": {"bar": "missed, with an error in a change of 0.41 eV, against a bar of 0.30 and 0.82 for predicting no change", "least_change_taken_as_resolved": "0.45 eV"}}}, "known_limit": "Where our DFT code holds a lanthanide's 4f shell in the core, it uses pslibrary's PAW files with an added f projector. That projector was set by agreement with VASP, so a repeat in VASP isn't wholly independent.", "warnings": ["The 4f electrons of Ho are held in the core, as for a trivalent atom, by pslibrary's PAW files with an added f projector that was set by agreement with VASP.", "Nothing tests how far the two crystals would react in time, or whether this interface could be grown. Other faces, endings or oxygen contents can give very different values."], "caution": "Some of these results are doubtful; see the notes after them.", "substrate": {"formula": "LaRh2", "space_group": "Fd-3m", "lattice_lengths_A": [7.628, 7.628, 7.628], "face": "(111)", "cells_in_the_ending": 1, "outer_planes_before_relaxing": "La, Rh₃ at 1.7 Å", "on_the_relaxed_bare_face": "each element's outermost atom lies at a depth of 0.0 Å for La and 1.4 Å for Rh", "bare_work_function_eV": 2.14}, "film": {"formula": "Ho", "space_group": "P6_3/mmc", "lattice_lengths_A": [3.595, 3.595, 5.544], "face": "(0001)", "cells_in_the_ending": 1, "outer_planes_before_relaxing": "Ho, Ho at 2.8 Å", "note": "The lattice lengths are the unstrained crystal's, and the bare levels the strained film's.", "bare_work_function_eV": 3.36}, "fit": "9 cells of Ho(0001) on 4 of LaRh₂(111), with [2-1-10] along [10-1], in 100.8 Å² and 117 atoms; the film is strained by +0.0% and +0.0% in the plane and +0.0% along its normal", "values": {"work_of_separation_J_per_m2": 1.91, "shortest_distance_across_A": 2.81, "contact_potential_eV": 1.23}, "standard_errors": {}, "definitions": {"work_of_separation_J_per_m2": "The energy to part the interface into two relaxed slabs, with the film still strained.", "shortest_distance_across_A": "The shortest distance between an atom of the substrate and one of the film.", "contact_potential_eV": "The film's work function less the substrate's, on the bare faces that join."}, "search": ["the learned potential PET-MAD, with D3's dispersion, relaxed 32 placings of 2 pairs of endings, and has a work of separation of 1.82 J/m² for this one", "LaRh₂ ends, before relaxing and in one cell of its face, in La, Rh₃ at 1.7 Å", "Ho ends, before relaxing and in one cell of its face, in Ho, Ho at 2.8 Å", "the potential has no spin, and was given Y in place of Ho"], "other_endings": [], "bonding": "shortest distance across 2.81 Å (Ho–Rh, the film's atom first); contacts within 1.17 times their covalent radii and 0.7 Å of both atoms' shortest: Ho–Rh 20.8 per nm² at 2.81–3.28 Å, Ho–La 19.8 per nm² at 3.05–3.61 Å", "structure": {"cell_A": [[10.788, 0.0, 0.0], [-5.394, 9.342, 0.0], [0.0, 0.0, 38.4]], "symbols": "Rh La Rh Rh Rh La Rh La Rh Rh Rh La Rh La Rh Rh Rh La Rh La Rh Rh Rh La Rh La Rh Rh Rh La Rh La Rh Rh Rh La Rh La Rh Rh Rh La Rh La Rh Rh Rh La Rh La Rh Rh Rh La Rh La Rh Rh Rh La Rh La Rh Rh Rh La Rh La Rh Rh Rh La Ho Ho Ho Ho Ho Ho Ho Ho Ho Ho Ho Ho Ho Ho Ho Ho Ho Ho Ho Ho Ho Ho Ho Ho Ho Ho Ho Ho Ho Ho Ho Ho Ho Ho Ho Ho Ho Ho Ho Ho Ho Ho Ho Ho Ho", "substrate_atoms": 72, "positions_from_the_learned_potential_A": [[0.01, 0.0, 6.53], [-0.0, 3.1, 6.76], [4.03, 0.78, 8.57], [1.37, 0.78, 8.57], [2.7, 3.09, 8.56], [-0.0, 3.11, 10.16], [2.7, 1.55, 10.77], [5.39, 9.34, 11.3], [1.35, 2.34, 12.97], [9.44, 2.34, 12.97], [2.7, -0.0, 12.97], [5.4, 9.31, 14.56], [0.0, 3.15, 15.21], [2.7, 1.58, 15.45], [-1.34, 3.87, 17.49], [1.35, 3.87, 17.48], [0.0, 1.48, 17.22], [2.79, 1.52, 18.5], [-2.69, 4.67, 6.53], [-2.7, 7.78, 6.76], [1.34, 5.45, 8.57], [-1.33, 5.45, 8.57], [-0.0, 7.76, 8.56], [-2.7, 7.78, 10.16], [0.0, 6.22, 10.77], [8.09, 4.66, 11.3], [-1.35, 7.01, 12.97], [6.74, 7.01, 12.97], [0.0, 4.67, 12.97], [-2.7, 4.72, 14.63], [-2.68, 7.76, 15.24], [0.0, 6.22, 15.66], [-4.09, 8.55, 17.33], [-1.33, 8.53, 17.48], [-2.71, 6.21, 17.57], [0.01, 6.24, 18.79], [5.4, 0.0, 6.53], [5.39, 3.1, 6.76], [9.43, 0.78, 8.57], [6.76, 0.78, 8.57], [8.09, 3.09, 8.56], [5.39, 3.11, 10.16], [8.09, 1.55, 10.77], [-0.0, 9.34, 11.3], [6.74, 2.34, 12.97], [4.05, 2.34, 12.97], [8.09, -0.0, 12.97], [0.01, 9.31, 14.63], [5.4, 3.13, 15.2], [8.1, 1.58, 15.45], [4.03, 3.93, 17.4], [6.76, 3.93, 17.39], [5.4, 1.51, 17.32], [7.99, 1.51, 18.5], [2.7, 4.67, 6.53], [2.7, 7.78, 6.76], [6.73, 5.45, 8.57], [4.06, 5.45, 8.57], [5.39, 7.76, 8.56], [2.69, 7.78, 10.16], [5.4, 6.22, 10.77], [2.69, 4.66, 11.3], [4.05, 7.01, 12.97], [1.35, 7.01, 12.97], [5.39, 4.67, 12.97], [2.7, 4.72, 14.63], [2.69, 7.76, 15.25], [5.39, 6.23, 15.65], [1.34, 8.53, 17.48], [4.1, 8.55, 17.34], [2.72, 6.21, 17.57], [5.39, 6.18, 18.83], [5.39, 4.99, 31.87], [7.19, 6.04, 29.11], [5.39, 5.0, 26.24], [7.1, 5.96, 23.13], [5.39, 3.18, 19.83], [-1.8, 4.99, 31.87], [-0.0, 6.04, 29.11], [-1.8, 5.0, 26.24], [-0.0, 6.08, 22.79], [-2.38, 4.65, 20.13], [1.8, 4.99, 31.87], [3.59, 6.04, 29.11], [1.8, 5.0, 26.24], [3.68, 5.96, 23.14], [2.38, 4.65, 20.14], [7.19, 1.88, 31.87], [8.99, 2.92, 29.11], [7.19, 1.89, 26.24], [-1.66, 3.13, 23.6], [7.76, 1.62, 21.58], [-0.0, 1.88, 31.87], [1.8, 2.92, 29.11], [-0.0, 1.89, 26.24], [1.66, 3.13, 23.61], [-0.01, 2.23, 19.97], [3.59, 1.88, 31.87], [5.39, 2.92, 29.11], [3.59, 1.89, 26.24], [5.38, 2.88, 23.49], [3.01, 1.62, 21.58], [3.59, 8.1, 31.87], [5.39, 9.15, 29.11], [3.59, 8.12, 26.24], [5.39, 9.25, 23.06], [3.2, 8.05, 20.06], [-3.6, 8.1, 31.87], [-1.8, 9.15, 29.11], [-3.6, 8.12, 26.24], [-1.76, 8.89, 23.57], [-3.2, 8.05, 20.06], [-0.0, 8.1, 31.87], [1.8, 9.15, 29.11], [-0.0, 8.12, 26.24], [1.75, 8.89, 23.57], [-0.0, 9.08, 20.23]], "relaxed_positions_A": [[0.01, 0.0, 6.53], [-0.0, 3.1, 6.76], [4.03, 0.78, 8.57], [1.37, 0.78, 8.57], [2.7, 3.09, 8.56], [-0.0, 3.11, 10.16], [2.7, 1.55, 10.77], [5.39, 9.34, 11.3], [1.35, 2.34, 12.97], [9.44, 2.34, 12.97], [2.7, 0.0, 12.97], [5.39, 9.3, 14.56], [-0.0, 3.13, 15.21], [2.72, 1.57, 15.46], [-1.33, 3.88, 17.5], [1.34, 3.89, 17.49], [-0.0, 1.51, 17.29], [2.71, 1.53, 18.49], [-2.69, 4.67, 6.53], [-2.7, 7.78, 6.76], [1.34, 5.45, 8.57], [-1.33, 5.45, 8.57], [-0.0, 7.76, 8.56], [-2.7, 7.78, 10.16], [0.0, 6.22, 10.77], [8.09, 4.66, 11.3], [-1.35, 7.01, 12.97], [6.74, 7.01, 12.97], [0.0, 4.67, 12.97], [-2.7, 4.71, 14.59], [-2.7, 7.76, 15.23], [0.0, 6.21, 15.66], [-4.07, 8.54, 17.4], [-1.34, 8.52, 17.48], [-2.7, 6.23, 17.54], [-0.01, 6.2, 18.8], [5.4, 0.0, 6.53], [5.39, 3.1, 6.76], [9.43, 0.78, 8.57], [6.76, 0.78, 8.57], [8.09, 3.09, 8.56], [5.39, 3.11, 10.16], [8.09, 1.55, 10.77], [-0.0, 9.34, 11.3], [6.74, 2.34, 12.97], [4.05, 2.34, 12.97], [8.09, 0.0, 12.97], [-0.01, 9.29, 14.59], [5.4, 3.14, 15.17], [8.08, 1.55, 15.46], [4.05, 3.92, 17.41], [6.74, 3.93, 17.41], [5.39, 1.53, 17.33], [8.07, 1.56, 18.48], [2.7, 4.67, 6.53], [2.7, 7.78, 6.76], [6.73, 5.45, 8.57], [4.06, 5.45, 8.57], [5.39, 7.76, 8.56], [2.69, 7.78, 10.16], [5.4, 6.22, 10.77], [2.69, 4.66, 11.3], [4.05, 7.01, 12.97], [1.35, 7.01, 12.97], [5.39, 4.67, 12.97], [2.69, 4.72, 14.59], [2.7, 7.76, 15.23], [5.4, 6.2, 15.67], [1.35, 8.51, 17.48], [4.08, 8.54, 17.39], [2.72, 6.23, 17.52], [5.4, 6.22, 18.82], [5.38, 5.0, 31.64], [7.17, 6.05, 28.88], [5.38, 5.01, 26.01], [7.08, 5.94, 23.05], [5.39, 3.17, 19.76], [-1.82, 5.0, 31.64], [-0.02, 6.05, 28.88], [-1.82, 5.01, 26.01], [-0.01, 6.03, 22.76], [-2.42, 4.64, 20.14], [1.78, 5.0, 31.64], [3.58, 6.05, 28.88], [1.78, 5.01, 26.01], [3.67, 5.96, 23.03], [2.42, 4.63, 20.1], [7.17, 1.89, 31.64], [8.97, 2.94, 28.88], [7.17, 1.9, 26.01], [-1.68, 3.13, 23.48], [7.71, 1.6, 21.51], [-0.02, 1.89, 31.64], [1.78, 2.94, 28.88], [-0.02, 1.9, 26.01], [1.66, 3.14, 23.47], [0.0, 2.31, 20.03], [3.58, 1.89, 31.64], [5.38, 2.94, 28.88], [3.58, 1.9, 26.01], [5.39, 2.9, 23.39], [3.1, 1.61, 21.52], [3.58, 8.12, 31.64], [5.38, 9.16, 28.88], [3.58, 8.13, 26.01], [5.38, 9.28, 22.89], [3.13, 8.03, 20.0], [-3.61, 8.12, 31.64], [-1.82, 9.16, 28.88], [-3.61, 8.13, 26.01], [-1.74, 8.82, 23.41], [-3.13, 8.03, 20.03], [-0.02, 8.12, 31.64], [1.78, 9.16, 28.88], [-0.02, 8.13, 26.01], [1.69, 8.87, 23.43], [0.0, 9.14, 20.05]], "largest_force_eV_per_A": 0.117}, "notes_on_the_results": {"warnings": ["The joined cell has rearranged, moving an atom of Ho in Ho by 2.0 Å, and another search could end elsewhere."]}, "run_times": ["structure search with the learned potential PET-MAD and D3 (117 atoms): 291 s on 16 vCPUs (AMD EPYC).", "r²SCAN+rVV10 relaxation of a slab in our DFT code, 2 runs (117 atoms): 1,630 to 4,502 s each on 16 vCPUs (AMD EPYC, Intel Xeon).", "r²SCAN+rVV10 single point of a slab in our DFT code, 2 runs (45 to 117 atoms): 105 to 662 s each on 16 vCPUs (AMD EPYC, Intel Xeon).", "r²SCAN+rVV10 relaxation of a slab in our DFT code (72 atoms): 1,490 s on 16 vCPUs (Intel Xeon).", "r²SCAN+rVV10 single point of a slab in our DFT code (72 atoms): 509 s on 16 vCPUs (AMD EPYC).", "r²SCAN+rVV10 relaxation of a slab in our DFT code (45 atoms): 83 s on 16 vCPUs (AMD EPYC)."]}